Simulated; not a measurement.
{"property": "how strain changes a hop's barrier", "host": "In0.5Ga0.5As ordered in (001) planes", "formula": "InGaAs2", "defect": "an interstitial Ca", "symbol": "Ca_i", "method": "Plane-wave PAW DFT, in a supercell of 256 sites with one k-point away from Γ, Gaussian smearing of 0.01 eV and no symmetry, at 0 K and without vibrations, dispersion or spin–orbit coupling. The starts are the lowest form and the highest saddle of the lowest path for long-range travel that a search with elastic bands had found in r²SCAN, without strain and with an older build. r²SCAN relaxed the atoms to 0.005 eV/Å without strain, and to 0.01 at each strain of the series. The saddle, to twice those forces, came from a minimum-mode search that tested its curvature and order once but not its ends, and was mostly followed by relaxations across that mode and our own Newton steps along it. HSE06 and PBEsol each moved the atoms again, without strain. Each method has its own lattice and elastic constants, and its cutoff's middle is 450 eV in r²SCAN, 390 eV in HSE06 and 390 eV in PBEsol. Each relaxed cell was searched for lower electronic states. A strained one starts from the unstrained structure and magnetic order, so another form may come lower under strain. Dipoles come from the stress less the perfect supercell's, averaged over the defect's own symmetry. Charged formation energies have Kumagai and Oba's correction, with r²SCAN's static permittivity and its slope in the strain. Their dipoles take the band edge's own slope, in place of the program's estimated offset. A barrier is a plain difference of energies.", "known_error": "This kind missed its check against measurements. The main methods missed five measured migration volumes, all small, by 93% of their mean size on average. Only one was in a host with a gap, germanium, where r²SCAN has the right sign but over twice the size. No saddle's anisotropy was checked. A migration volume can depend on the supercell's size, mostly in oxides and Ge. In r²SCAN a larger supercell changed 13 of 77 migration volumes by over 10% and 0.5 Å³, with a median of 19% among those. Ten of them were among the 32 in oxides, and two among the five in Ge.", "definitions": "Strain and stress are positive in tension. The conventional cell's a lies along x and its b in the plane of x and y, and tensors are listed as xx, yy, zz, yz, xz and xy. The elastic dipole is minus the formation energy's slope in the strain, with the atoms' chemical potentials fixed. The relaxation volume is that energy's slope in the pressure, where 1 Å³ is 6.24 meV/GPa. It's the crystal's change of volume at a fixed number of sites. An atom's listed neighbours are only its nearest, and may leave out bonds that are over about a tenth longer. This ordered cell's [1 0 0] is zinc blende's [1 1 0]. A charged defect's values depend on where its electrons go, and have the Fermi level tied to the valence band's top unless they name the conduction band. Where a strain splits either edge, dipoles and slopes take its mean. The barrier is the saddle's energy over the lowest form's, which needn't lie beside it, and leaves out the defect's formation. The migration dipole is the saddle's less the mean over the lowest form's orientations, and a positive migration volume means that pressure raises the barrier. Under biaxial strain the crystal is a film on the named plane with a free face, and under uniaxial stress a bar along the named direction with free sides, both by linear elasticity. Slopes are for the printed orientation under each equivalent plane or direction. The series takes at each sign the one that lowers the energy most, as if the defect could turn, and does so for the form and the saddle separately, so it gives the easiest copy of this hop, which needn't be enough for long-range travel. The barrier's slopes hold only while a strain splits the lowest form's orientations by less than kT.", "notes": ["Another form lay within 0.15 eV of the lowest, and could fall below it under strain.", "Another path's top lay within 0.15 eV of this saddle, and could come lower under strain.", "This charge needn't be the stable one at a given Fermi level.", "Without strain, one such path runs only within one plane, or any equivalent one, and the search found none as low that spreads further."], "host_crystal": {"space_group": "P-4m2", "a_b_c_Å": {"r²SCAN": [4.153, 4.153, 5.922], "HSE06": [4.16, 4.16, 5.926], "PBEsol": [4.144, 4.144, 5.903]}, "volume_per_atom_Å3": {"r²SCAN": 25.54, "HSE06": 25.64, "PBEsol": 25.35}, "bulk_modulus_GPa": {"r²SCAN": 64, "HSE06": 64, "PBEsol": 61}, "elastic_constants_in_r²SCAN_GPa": {"C11": 118, "C12": 25, "C13": 48, "C33": 99, "C44": 46, "C66": 24}, "band_gap_eV": {"r²SCAN": 0.3, "HSE06": 0.61}, "gap_under_pressure_meV_per_GPa": {"r²SCAN": 96.0, "HSE06": 103.9}}, "lowest_form": {"charge": 2, "net_spin_μB": 0, "structure_in_r²SCAN": {"point_group_within_0.04_Å": "mm2", "in_words": "One Ca lies between the sites, with 2 Ga at 2.83 Å, 6 As at 2.91 to 3.03 Å and 2 In at 2.92 Å. The host's other largest moves are In by 0.36 Å and In by 0.36 Å.", "nearest_atoms_Å": ["Ca 0.00 0.00 0.00", "Ga 0.00 2.30 1.64", "Ga 0.00 -2.30 1.64", "As 0.00 0.00 2.91", "In 2.38 0.00 -1.68", "In -2.39 0.00 -1.68", "As 2.10 2.08 0.10", "As -2.10 2.08 0.10", "As 2.10 -2.08 0.10", "As -2.10 -2.08 0.10", "As 0.00 0.00 -3.03"]}, "Bader_charges_and_volumes_in_r²SCAN": "Ca +1.34 e and 12.5 Å³; the perfect host's As -0.80 e and 30.9 Å³; the perfect host's Ga +0.78 e and 17.3 Å³; the perfect host's In +0.83 e and 22.9 Å³", "elastic_dipole_eV": {"r²SCAN": [13.7, 11.9, 7.4, 0.0, 0.0, 0.0], "HSE06": [13.5, 11.7, 7.1, 0.0, 0.0, 0.0]}, "relaxation_volume_Å3": {"r²SCAN": 27.8, "HSE06": 27.1}, "relaxation_volume_with_the_Fermi_level_at_the_conduction_band_Å3": {"r²SCAN": 58.6, "HSE06": 60.4}}, "saddle": {"charge": 2, "net_spin_μB": 0, "structure_in_r²SCAN": {"point_group_within_0.04_Å": "m", "in_words": "One Ca lies between the sites, with 3 As at 2.66 to 2.70 Å, 1 Ga at 2.80 Å and 2 In at 2.90 Å. The host's other largest moves are In by 0.44 Å, In by 0.44 Å and Ga by 0.38 Å.", "nearest_atoms_Å": ["Ca 0.00 0.00 0.00", "As 1.00 2.29 -0.92", "As 1.00 -2.29 -0.92", "As -1.21 0.00 2.42", "Ga 1.16 0.00 -2.55", "In -1.25 -2.46 0.90", "In -1.25 2.46 0.90"]}, "Bader_charges_and_volumes_in_r²SCAN": "Ca +1.32 e and 13.4 Å³", "elastic_dipole_eV": {"r²SCAN": [11.3, 20.1, 9.8, 0.0, -4.6, 0.0], "HSE06": [11.1, 19.8, 9.5, 0.0, -4.6, 0.0]}, "relaxation_volume_Å3": {"r²SCAN": 34.6, "HSE06": 34.0}, "relaxation_volume_with_the_Fermi_level_at_the_conduction_band_Å3": {"r²SCAN": 65.4, "HSE06": 67.3}}, "hop": {"largest_moves_between_its_ends": "Ca by (2.1, 0.0, 1.5) Å", "barrier_eV": {"r²SCAN": 1.24, "HSE06": 1.24, "PBEsol": 1.16}, "migration_dipole_eV": {"r²SCAN": [-1.6, 7.2, 2.4, 0.0, -4.6, 0.0], "HSE06": [-1.4, 7.3, 2.5, 0.0, -4.6, 0.0], "PBEsol": [-1.3, 6.6, 2.3, 0.0, -4.3, 0.0]}, "migration_volume_Å3": {"r²SCAN": 6.8, "HSE06": 6.9, "PBEsol": 6.6}, "slopes_of_the_barrier": {"meV_per_%_of_biaxial_strain": {"(0 0 1)": {"r²SCAN": -34, "HSE06": -35, "PBEsol": -30}}, "meV_per_%_of_strain_under_uniaxial_stress": {"[1 0 0]": {"r²SCAN": 28, "HSE06": 27, "PBEsol": 29}, "[0 1 0]": {"r²SCAN": -61, "HSE06": -61, "PBEsol": -57}}}, "classical_rates_with_an_assumed_prefactor_of_1e13_per_s": {"at_400_°C": {"log10_of_hops_per_s": {"r²SCAN": 3.7, "HSE06": 3.7, "PBEsol": 4.3}, "factor_at_1_GPa_of_pressure": {"r²SCAN": 0.48, "HSE06": 0.47, "PBEsol": 0.49}, "range_of_the_methods_in_decades": 0.7}}}, "agreement_of_the_methods": "Each of the defect's volumes and slopes has 2 to 3 methods. Of the 8 that aren't close to zero, they agree on every sign, and their range is a median 4% of the largest size.", "series_in_r²SCAN": {"hydrostatic_pressure": {"volume_change_%": [-1.5, 0.0, 1.5], "pressure_GPa": [1.0, 0.0, -0.92], "lowest_form": {"mean_distance_from_Ca_to_its_2_nearest_Ga_Å": [2.813, 2.825, 2.836]}, "saddle": {"mean_distance_from_Ca_to_its_3_nearest_As_Å": [2.665, 2.676, 2.686]}, "barrier_eV": [1.277, 1.236, 1.196]}, "biaxial_strain_on_(0 0 1)": {"strain_%": [-2.0, -1.0, 0.0, 1.0, 2.0], "stress_GPa": [-2.09, -1.0, 0.0, 0.94, 1.8], "volume_change_per_unit_strain": 1.04, "lowest_form": {"mean_distance_from_Ca_to_its_2_nearest_Ga_Å": [2.808, 2.817, 2.825, 2.834, 2.843]}, "saddle": {"mean_distance_from_Ca_to_its_3_nearest_As_Å": [2.661, 2.668, 2.676, 2.683, 2.692]}, "barrier_eV": [1.292, 1.267, 1.236, 1.2, 1.159]}, "uniaxial_stress_along_[1 0 0]_unless_another_is_named": {"strain_%": [-1.0, 0.0, 1.0], "stress_GPa": [-0.98, 0.0, 0.93], "volume_change_per_unit_strain": 0.51, "lowest_form": {"direction": ["[0 1 0]", null, "[1 0 0]"], "mean_distance_from_Ca_to_its_2_nearest_Ga_Å": [2.818, 2.825, 2.827]}, "saddle": {"direction": ["[1 0 0]", null, "[0 1 0]"], "mean_distance_from_Ca_to_its_3_nearest_As_Å": [2.675, 2.676, 2.682]}, "barrier_eV": [1.216, 1.236, 1.184]}}, "run_times": ["r²SCAN relaxation and search for lower states of the perfect supercell, in the DFT code (256 atoms): 312 s on 32 vCPUs (AMD EPYC).", "r²SCAN relaxation and search for lower states, in the DFT code (257 atoms): 625 s on 32 vCPUs (AMD EPYC 9755).", "r²SCAN relaxations and searches for lower states under strain of the perfect supercell, in the DFT code, 4 runs (256 atoms): 576 to 941 s each on 32 vCPUs (AMD EPYC).", "r²SCAN relaxations and searches for lower states under strain, in the DFT code (257 atoms): 2,687 s on 32 vCPUs (AMD EPYC).", "r²SCAN saddle search and search for lower states, in the DFT code (257 atoms): 2,432 s on 32 vCPUs (AMD EPYC 9755).", "r²SCAN saddle searches and searches for lower states under strain, in the DFT code (257 atoms): 4,439 s on 32 vCPUs (AMD EPYC 9755).", "HSE06 relaxation and search for lower states of the perfect supercell, in the DFT code (256 atoms): 104 s on one H200.", "HSE06 relaxation and search for lower states, in the DFT code (257 atoms): 100 s on one H100.", "HSE06 saddle search and search for lower states, in the DFT code (257 atoms): 115 s on one H100.", "PBEsol relaxation and search for lower states of the perfect supercell, in the DFT code (256 atoms): 207 s on 32 vCPUs (AMD EPYC).", "PBEsol relaxation and search for lower states, in the DFT code (257 atoms): 457 s on 32 vCPUs (AMD EPYC 9755).", "PBEsol saddle search and search for lower states, in the DFT code (257 atoms): 387 s on 32 vCPUs (AMD EPYC 9755)."]}